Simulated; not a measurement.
{"formula": "AcAs2O6Cl", "space_group": "C2/c", "property": "relaxed structure and formation energy", "method": {"name": "r²SCAN", "program": "dft", "known_error": "On oxides and halides in our tests, it missed measured formation enthalpies by 0.07 eV per atom and volumes by 1% on average."}, "notes": ["The values with spin–orbit coupling rest on a further run, with no atom moved. All the others leave it out.", "The hull is built from a list of measured and predicted phases of these elements, in the same method. Most of those were relaxed by a learned potential and then loosely by DFT, which in a few left the potential's cell as it was.", "A label such as O1 counts that element's sites, in the structure's order.", "The formation energy is relative to fcc Ac, black As (not its usual form), O₂ molecules and Cl₂ molecules.", "Our list of phases has no other structure of this formula, so none was compared.", "Actinium has no stable isotope, so this crystal is radioactive.", "The gap in r²SCAN is typically 20 to 30% too narrow, by our tests."], "structure": {"cell": {"a": 12.834, "b": 11.954, "c": 5.068, "beta": 103.04}, "sites": [["Ac", "4e", 0, 0.1958, 0.25], ["As", "8f", 0.195, 0.4166, 0.6817], ["O", "8f", 0.0848, 0.3473, 0.5569], ["O", "8f", 0.1896, 0.4535, 1.0162], ["O", "8f", 0.1901, 0.1448, 0.3057], ["Cl", "4e", 0, 0.9201, 0.25]], "relaxed_in": "r²SCAN", "before_relaxation": {"source": "a calculated one from the Alexandria database", "space_group": "C2/c", "cell": {"a": 12.98, "b": 12.177, "c": 5.187, "beta": 103.85}, "sites": [["Ac", "4e", 0, 0.1866, 0.25], ["As", "8f", 0.1908, 0.417, 0.6635], ["O", "8f", 0.0848, 0.339, 0.5391], ["O", "8f", 0.1773, 0.4542, 0.9905], ["O", "8f", 0.1889, 0.1366, 0.3102], ["Cl", "4e", 0, 0.92, 0.25]]}}, "values": {"formation_energy_eV_per_atom": -1.948, "energy_above_hull_meV_per_atom": 61, "cohesive_energy_eV_per_atom": 4.71, "band_gap_eV": 3.78, "gap_is_direct": false, "least_direct_gap_eV": 3.85, "density_g_per_cm3": 4.46, "volume_Å3_per_atom": 18.94, "magnetic_order": "none", "formation_energy_with_spin_orbit_eV_per_atom": -1.946, "band_gap_with_spin_orbit_eV": 3.75, "least_direct_gap_with_spin_orbit_eV": 3.82, "dimensions_of_bonding": 3, "is_polar": false, "nearest_neighbours_Å": {"As–O": 1.63, "Ac–O": 2.47, "Ac–Cl": 2.89}, "neighbours": {"Ac": "4 O at 2.47 Å and 3 Cl (2 at 2.89 and 1 at 3.30 Å)", "As": "4 O at 1.63 to 1.77 Å [AsO₄ tetrahedron, angles 103 to 119°]", "O1": "1 As at 1.64 Å and 1 Ac at 2.47 Å", "O2": "2 As at 1.76 and 1.77 Å (132° apart)", "O3": "1 As at 1.63 Å and 1 Ac at 2.47 Å", "Cl": "3 Ac (2 at 2.89 and 1 at 3.30 Å, the nearest two 123° apart)"}, "lowest_mixture_of_other_formulas": [{"formula": "As2O5", "space_group": "P2_12_12_1", "share_of_atoms": 0.467, "formation_energy_eV_per_atom": -1.209, "structure_is_from": "the Materials Project"}, {"formula": "AcAsO4", "space_group": "P2_1/c", "share_of_atoms": 0.4, "formation_energy_eV_per_atom": -2.647, "structure_is_by_analogy": true}, {"formula": "AcCl3", "space_group": "P6_3/m", "share_of_atoms": 0.133, "formation_energy_eV_per_atom": -2.89, "structure_is_from": "the Materials Project"}], "energy_above_that_mixture_meV_per_atom": 61}, "notes_on_the_results": {"notes": ["DFT reaches this structure both by itself and after a learned potential has taken the relaxation's first steps. No distortion of lower symmetry was looked for, except any that an order of spins or orbitals brings, so the crystal may be unstable against one.", "Through its 4 O and 3 Cl, Ac shares edges with 2 Ac, and corners with 2 Ac and 4 As. Through its 4 O, As shares corners with 2 Ac and 2 As (As–O–As 132°).", "No moments survive from a start with parallel spins.", "The band gap is indirect, from the zone-boundary point k = (1, 0, 0) to Γ. The least direct gap lies at Γ. Here k is in the reciprocal axes of the conventional cell."]}, "run_times": {"relaxation_and_ground_state": ["The learned potential PET-MAD, first guess at the structure, which DFT may not use (20 atoms): 24 s on 4 vCPUs (Intel Xeon).", "r²SCAN single point, 3 runs (20 atoms): from 35 s (24 k-points) to 96 s (24 k-points, spin-polarised) on 4 vCPUs (Intel Xeon), summing to 3.5 min.", "r²SCAN single point (20 atoms, 112 k-points): 18 s on 16 vCPUs (Intel Xeon).", "r²SCAN relaxation, 2 runs (20 atoms): 63 s (24 k-points, 8 steps) and 2.0 min (30 k-points, 12 steps) on 16 vCPUs (Intel Xeon).", "r²SCAN single point with band energies (20 atoms, 30 k-points, bands at 64 k-points): 25 s on 16 vCPUs (Intel Xeon).", "r²SCAN single point with band energies (20 atoms, 30 k-points, bands at 10 k-points): 32 s on 4 vCPUs (Intel Xeon).", "r²SCAN+SOC single point with band energies (20 atoms, 24 k-points, bands at 12 k-points): 87 s on 16 vCPUs (Intel Xeon).", "Together these used 1.7 vCPU-hours."]}}